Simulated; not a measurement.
{"formula": "BiPt2Te3", "space_group": "P-3m1", "property": "optical response and colour of a metal", "method": {"name": "r²SCAN+rVV10", "program": "dft", "known_error": "In our tests on 21 metals, its reflectance near 633 nm missed the measured one by 4 percentage points in the median, but by 19 to 28 in copper, TiN and AuAl₂, and in an earlier test by 38 in VN."}, "notes": ["The spectrum is that of independent particles, without local fields or spin–orbit coupling. The free electrons' damping isn't calculated, but taken as 0.1 eV. The transitions between bands are smeared by 0.1 eV, and their lifetimes, which would smooth peaks and dips, are left out.", "A reflectance is a flat surface's at normal incidence, and the colour is that of its mirror reflection in daylight. They and ε are means over polarisations. The film is free-standing and has that mean ε, and the sunlight is AM1.5G. The sphere is far smaller than the wavelength, and a value for a range is a mean over photon energy.", "The lowest plasmon is taken as the first energy at which ε₁ rises through zero with an ε₂ under 2, or under 5 if that zero is sharp. The strongest peak of energy loss can lie far higher. Over 8 eV ε₁ often grazes zero, so the plasmon can be many eV wide, and another zero could have counted. Its energy hasn't been tested against measurement."], "values": {"unscreened_plasma_energy_of_free_electrons_eV": 4.61, "least_unscreened_plasma_energy_over_polarisations_eV": 3.89, "polarisation_of_plasmon_and_onset": "across c", "lowest_plasmon_eV": 18.37, "interband_onset_eV": null, "reflectance_percent": {"450 nm": 59, "550 nm": 58, "633 nm": 57, "650 nm": 57}, "permittivity_at_633_nm": {"ε1": -2.5, "ε2": 21}, "interband_ε2": {"0.5 eV": 71, "0.75 eV": 46, "1 eV": 46, "1.25 eV": 36, "1.5 eV": 21, "2 eV": 21, "3 eV": 12, "5 eV": 6.2}, "plasmonic_quality_−ε1/ε2_at_633_nm": 0.12, "colour_CIELAB": {"L*": 81, "a*": -1, "b*": -1, "C*": 1}, "sunlight_absorbed_by_an_opaque_piece_percent": 36, "daylight_through_a_10_nm_film_percent": 21, "width_of_hyperbolic_range_eV": 0.0, "absorption_of_a_small_sphere_in_water_um2_per_um3": {"400 to 700 nm": 15, "700 to 1350 nm": 4.9}, "mean_interband_ε2_from_800_to_2500_nm": 43}, "structure": {"cell": {"a": 8.132, "c": 5.318}, "sites": [["Bi", "2d", "1/3", "2/3", 0.2927], ["Pt", "1a", 0, 0, 0], ["Pt", "3e", 0.5, 0, 0], ["Te", "6i", 0.1708, 0.8292, 0.7532]], "relaxed_in": "r²SCAN+rVV10", "starting_structure": "a calculated one from the Alexandria database"}, "ground_state": {"method": "r²SCAN+rVV10", "program": "dft", "energy_above_hull_meV_per_atom": 4, "magnetic_order": "none"}, "notes_on_the_results": {"notes": ["The free electrons' plasma energy is 4.61 eV (4.9 across c and 3.9 along c). The plasmon is given for light polarised across c, where the crystal conducts best. With the transitions between bands, the lowest plasmon lies at 18.37 eV, where that polarisation's ε₁ rises through zero and ε₂, with the free electrons' part, is 0.61.", "For light polarised across c, the ε₂ of the transitions between bands is already over 1 at 0.3 eV, the lowest energy that is looked at, so no onset is given. A clear window, in which it stays under 1 just above the plasmon, is looked for only where the plasmon lies under 5 eV.", "At 633 nm, by axis, ε is −4.0 + 21i across c and 0.66 + 22i along c. Depending on the polarisation, it reflects 58% across c and 55% along c, a contrast of 3 points.", "The absorption of a small sphere of it in water has no strong, clear peak between 0.5 and 5 eV, but rises to 78 μm² per μm³ by 5 eV. The sphere's plasmon needs ε₁ near −3.5 and a small ε₂.", "From 4.08 eV to 4.41 eV, ε₁ is negative for one polarisation and positive for another, and that is the widest of several such stretches. But to count as hyperbolic it has to be larger in size than ε₂ in both, and no such range is 0.05 eV wide. Within that stretch it comes nearest at 4.24 eV, where ε is −1.6 + 7.2i across c and 0.80 + 7.9i along c."]}, "run_times": {"this_property": ["r²SCAN+rVV10 single point with independent-particle optics (12 atoms, 243 k-points, 205 bands, k·p interpolation between the k-points): 2.4 min on 4 vCPUs (Intel Xeon 6975P-C)."]}}